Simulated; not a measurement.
{"material": "I4₁/amd Mo₂N(001) on I4/mmm TiAl₃(001)", "family": "joints between two conductors", "design": {"substrate": "TiAl3", "film": "Mo2N", "fit": 1}, "method": "One abrupt interface between two stoichiometric slabs in vacuum, at 0 K, with the film strained to the substrate. Indices are on the axes of each space group's standard setting. Each crystal was relaxed beforehand in r²SCAN+rVV10 in VASP. The learned potential PET-MAD ranked its faces and endings, and with D3 chose the arrangement, and but for magnetic metals and some other magnets set the film's thinning and inner displacements and each slab's far face, which DFT holds as they are. r²SCAN+rVV10 in our DFT code (PAW, 480 eV, dipole correction) relaxed up to 6 Å on each side of the interface, and the same atoms of each slab alone, for up to three pairs of endings. The values are those of the pair with the highest work of separation less the cost of its two cuts, which is the potential's less what the bare slabs gain in DFT.", "check_against_measurements": {"summary": "The works were compared with published values for 30 pairs. The 6 pairs of solid elements, whose values rest on estimated surface energies, were 0.27 J/m² off (root mean square), but the 24 of a metal on a carbide, nitride or boride, mostly measured as liquid drops and then raised by 28% (the median by which the solid metals' calculated surface energies exceed their liquids' measured surface tensions), were 1.3 J/m² too high on average, and their differences hardly beat predicting none (1.15 against 1.26 J/m²). The work functions of 41 faces, nearly all of elements, were 0.31 eV off, and 0.11 eV too low on average. Works between other compounds, and the distance, are unchecked. About a fifth of the library was added after this comparison: most of its magnets, ordered alloys and semimetals, every crystal of over 24 atoms, and those with Pr, Nd or a noble gas.", "properties": {"work of separation": {"bar": "missed, with an error in a change of 1.18 J/m², against a bar of 0.45 and 1.44 for predicting no change", "least_change_taken_as_resolved": "1.45 J/m²"}, "contact potential": {"bar": "missed, with an error in a change of 0.41 eV, against a bar of 0.30 and 0.82 for predicting no change", "least_change_taken_as_resolved": "0.45 eV"}}}, "warnings": ["Nothing tests how far the two crystals would react in time, or whether this interface could be grown. Other faces, endings or oxygen contents can give very different values."], "substrate": {"formula": "TiAl3", "space_group": "I4/mmm", "lattice_lengths_A": [3.816, 3.816, 8.548], "face": "(001)", "cells_in_the_ending": 1, "outer_planes_before_relaxing": "TiAl, Al₂ at 2.1 Å", "on_the_relaxed_bare_face": "each element's outermost atom lies at a depth of 0.0 Å for Al and 0.1 Å for Ti", "bare_work_function_eV": 4.35}, "film": {"formula": "Mo2N", "space_group": "I4_1/amd", "lattice_lengths_A": [4.255, 4.255, 7.913], "face": "(001)", "cells_in_the_ending": 1, "outer_planes_before_relaxing": "Mo₂N, Mo₂N at 2.1 Å", "on_the_relaxed_bare_face": "each element's outermost atom lies at a depth of 0.0 Å for N and 0.3 Å for Mo", "note": "The lattice lengths are the unstrained crystal's, and the bare levels the strained film's.", "bare_work_function_eV": 3.75}, "fit": "4 cells of Mo₂N(001) on 5 of TiAl₃(001), with [010] along [120], in 72.8 Å² and 132 atoms; the film is strained by +0.2% and +0.2% in the plane and −0.2% along its normal", "values": {"work_of_separation_J_per_m2": 3.7, "shortest_distance_across_A": 2.11, "contact_potential_eV": -0.6}, "standard_errors": {}, "definitions": {"work_of_separation_J_per_m2": "The energy to part the interface into two relaxed slabs, with the film still strained.", "shortest_distance_across_A": "The shortest distance between an atom of the substrate and one of the film.", "contact_potential_eV": "The film's work function less the substrate's, on the bare faces that join."}, "search": ["the learned potential PET-MAD, with D3's dispersion, relaxed 32 placings of 2 pairs of endings, and has a work of separation of 3.86 J/m² for this one", "TiAl₃ ends, before relaxing and in one cell of its face, in TiAl, Al₂ at 2.1 Å", "Mo₂N ends, before relaxing and in one cell of its face, in Mo₂N, Mo₂N at 2.1 Å"], "other_endings": ["in the same DFT with TiAl₃ ending in Al₂, TiAl at 2.1 Å, which ranks 0.72 J/m² behind: contact potential −0.48 eV and work of separation 2.96 J/m², with a bare work function of 4.23 eV for TiAl₃ and N–Al nearest across (its joined cell's furthest atom, of N, moved 0.25 Å)"], "bonding": "shortest distance across 2.11 Å (N–Ti, the film's atom first); contacts within 1.17 times their covalent radii and 0.7 Å of both atoms' shortest: N–Ti 5.5 per nm² at 2.11–2.12 Å, Mo–Ti 11.0 per nm² at 2.57–2.99 Å, Mo–Al 16.5 per nm² at 2.64–3.15 Å", "structure": {"cell_A": [[3.816, 7.631, 0.0], [-7.631, 3.816, 0.0], [0.0, 0.0, 36.0]], "symbols": "Al Al Ti Al Al Al Ti Al Al Al Ti Al Al Al Ti Al Al Al Ti Al Al Al Ti Al Al Al Ti Al Al Al Ti Al Al Al Ti Al Al Al Ti Al Al Al Ti Al Al Al Ti Al Al Al Ti Al Al Al Ti Al Al Al Ti Al Mo N Mo Mo N Mo Mo N Mo Mo N Mo Mo N Mo Mo N Mo Mo N Mo Mo N Mo Mo N Mo Mo N Mo Mo N Mo Mo N Mo Mo N Mo Mo N Mo Mo N Mo Mo N Mo Mo N Mo Mo N Mo Mo N Mo Mo N Mo Mo N Mo Mo N Mo Mo N Mo Mo N Mo", "substrate_atoms": 60, "positions_from_the_learned_potential_A": [[-1.91, 7.63, 6.56], [0.0, 5.72, 6.56], [0.0, 7.63, 8.6], [-1.91, 5.72, 8.66], [-0.0, 5.72, 10.75], [-1.91, 7.63, 10.75], [-1.89, 5.73, 12.88], [-0.01, 7.66, 12.86], [-1.91, 7.72, 15.03], [-0.0, 5.72, 14.83], [-3.44, 4.0, 17.26], [-1.41, 5.68, 17.03], [-5.73, 3.82, 6.56], [-3.82, 1.91, 6.56], [-3.81, 3.81, 8.6], [-1.91, 9.54, 8.66], [-0.0, 9.54, 10.75], [-5.72, 3.82, 10.75], [-1.91, 9.56, 12.87], [-3.78, 3.82, 12.85], [-5.72, 3.82, 14.79], [-3.78, 2.0, 15.0], [-3.82, 7.63, 17.29], [-1.91, 10.02, 16.94], [1.91, 3.82, 6.56], [-3.82, 5.72, 6.56], [-3.81, 7.63, 8.6], [-5.72, 5.72, 8.66], [-3.82, 5.72, 10.75], [1.91, 3.82, 10.75], [-5.72, 5.71, 12.87], [-3.82, 7.63, 12.91], [-5.72, 7.54, 15.03], [-3.71, 5.72, 15.03], [3.44, 7.45, 17.26], [-5.73, 5.25, 16.94], [1.91, 7.63, 6.56], [-3.82, 9.54, 6.56], [-3.81, 11.45, 8.6], [1.91, 5.72, 8.66], [-3.82, 9.54, 10.75], [1.91, 7.63, 10.75], [1.89, 5.72, 12.88], [3.78, 7.62, 12.85], [1.81, 7.67, 15.0], [-3.93, 9.54, 15.03], [0.26, 3.4, 17.27], [1.4, 5.77, 17.03], [-1.91, 3.82, 6.56], [0.0, 1.91, 6.56], [0.0, 3.81, 8.6], [-1.91, 1.91, 8.66], [-0.0, 1.91, 10.75], [-1.91, 3.82, 10.75], [-1.91, 1.91, 12.88], [0.01, 3.78, 12.86], [-1.81, 3.78, 15.0], [-0.04, 1.81, 15.0], [-0.27, 8.05, 17.28], [-1.91, 1.91, 17.59], [-1.01, 8.62, 29.14], [-2.93, 9.57, 29.44], [-1.83, 1.87, 29.1], [-1.92, 6.68, 27.39], [-0.94, 8.58, 27.15], [0.95, 7.63, 27.27], [-3.81, 7.63, 25.36], [-1.9, 6.68, 25.27], [-0.94, 8.58, 25.08], [-2.83, 9.53, 23.49], [-3.83, 7.64, 23.28], [-3.83, 2.86, 23.18], [-0.99, 8.55, 21.37], [-2.89, 9.56, 21.44], [-1.91, 1.91, 21.18], [-1.97, 6.68, 19.4], [-0.87, 8.43, 19.27], [1.16, 7.55, 19.39], [-2.92, 4.8, 29.14], [-4.83, 5.75, 29.44], [0.08, 5.68, 29.1], [-3.82, 2.87, 27.39], [-2.85, 4.76, 27.15], [-0.96, 3.82, 27.27], [-5.72, 3.81, 25.36], [-3.81, 2.86, 25.27], [-2.84, 4.77, 25.08], [-4.77, 5.73, 23.49], [-5.74, 3.83, 23.28], [-1.9, 6.69, 23.17], [-2.9, 4.74, 21.29], [-4.76, 5.72, 21.44], [0.01, 5.72, 21.18], [-3.85, 2.71, 19.44], [-3.04, 4.75, 19.18], [-1.16, 3.9, 19.39], [2.81, 6.71, 29.14], [0.89, 7.66, 29.44], [-5.64, 3.78, 29.1], [1.9, 4.77, 27.39], [2.88, 6.67, 27.15], [-2.87, 9.54, 27.27], [0.01, 5.72, 25.36], [1.92, 4.77, 25.27], [2.88, 6.67, 25.08], [0.96, 7.64, 23.49], [-0.01, 5.73, 23.29], [-0.0, 0.95, 23.19], [2.88, 6.71, 21.3], [0.92, 7.64, 21.45], [-5.72, 3.81, 21.16], [1.98, 4.76, 19.39], [3.04, 6.7, 19.19], [-2.84, 9.43, 19.34], [0.9, 2.89, 29.14], [-1.02, 3.84, 29.44], [-3.74, 7.59, 29.1], [-0.01, 0.96, 27.39], [0.97, 2.85, 27.15], [-4.77, 5.73, 27.27], [-1.9, 1.91, 25.36], [0.01, 0.95, 25.27], [0.97, 2.86, 25.08], [-0.93, 3.8, 23.49], [-1.92, 1.92, 23.29], [1.89, 4.76, 23.17], [0.98, 2.91, 21.36], [-0.95, 3.81, 21.45], [-3.82, 7.63, 21.17], [0.05, 1.1, 19.44], [0.87, 3.01, 19.26], [-4.79, 5.84, 19.35]], "relaxed_positions_A": [[-1.91, 7.63, 6.56], [0.0, 5.72, 6.56], [0.0, 7.63, 8.6], [-1.91, 5.72, 8.66], [-0.0, 5.72, 10.75], [-1.91, 7.63, 10.75], [-1.88, 5.73, 12.88], [-0.01, 7.67, 12.86], [-1.91, 7.73, 15.03], [0.0, 5.72, 14.81], [-3.39, 4.07, 17.33], [-1.38, 5.72, 17.01], [-5.73, 3.82, 6.56], [-3.82, 1.91, 6.56], [-3.81, 3.81, 8.6], [-1.91, 9.54, 8.66], [-0.0, 9.54, 10.75], [-5.72, 3.82, 10.75], [-1.91, 9.56, 12.87], [-3.78, 3.82, 12.86], [-5.72, 3.82, 14.77], [-3.77, 2.0, 15.04], [-3.81, 7.63, 17.25], [-1.93, 10.05, 16.94], [1.91, 3.82, 6.56], [-3.82, 5.72, 6.56], [-3.81, 7.63, 8.6], [-5.72, 5.72, 8.66], [-3.82, 5.72, 10.75], [1.91, 3.82, 10.75], [-5.72, 5.7, 12.87], [-3.82, 7.63, 12.92], [-5.72, 7.53, 15.03], [-3.7, 5.72, 15.03], [3.39, 7.38, 17.33], [-5.71, 5.21, 16.94], [1.91, 7.63, 6.56], [-3.82, 9.54, 6.56], [-3.81, 11.45, 8.6], [1.91, 5.72, 8.66], [-3.82, 9.54, 10.75], [1.91, 7.63, 10.75], [1.88, 5.72, 12.88], [3.78, 7.62, 12.86], [1.82, 7.67, 15.02], [-3.93, 9.54, 15.02], [0.32, 3.34, 17.39], [1.38, 5.73, 17.01], [-1.91, 3.82, 6.56], [0.0, 1.91, 6.56], [0.0, 3.81, 8.6], [-1.91, 1.91, 8.66], [-0.0, 1.91, 10.75], [-1.91, 3.82, 10.75], [-1.91, 1.91, 12.88], [0.01, 3.78, 12.86], [-1.82, 3.78, 15.02], [-0.05, 1.82, 15.04], [-0.32, 8.11, 17.39], [-1.91, 1.91, 17.57], [-1.02, 8.62, 29.21], [-2.94, 9.57, 29.51], [-1.84, 1.87, 29.17], [-1.93, 6.68, 27.46], [-0.95, 8.58, 27.22], [0.94, 7.64, 27.34], [-3.82, 7.63, 25.43], [-1.91, 6.68, 25.34], [-0.95, 8.58, 25.15], [-2.85, 9.54, 23.51], [-3.82, 7.63, 23.34], [-3.81, 2.87, 23.25], [-0.96, 8.55, 21.47], [-2.88, 9.55, 21.44], [-1.91, 1.91, 21.23], [-1.97, 6.68, 19.39], [-0.88, 8.42, 19.41], [1.15, 7.52, 19.42], [-2.93, 4.8, 29.21], [-4.84, 5.75, 29.51], [0.07, 5.69, 29.17], [-3.84, 2.87, 27.46], [-2.86, 4.76, 27.22], [-0.97, 3.82, 27.34], [-5.73, 3.81, 25.43], [-3.82, 2.86, 25.34], [-2.86, 4.77, 25.15], [-4.78, 5.73, 23.51], [-5.72, 3.82, 23.35], [-1.91, 6.68, 23.24], [-2.89, 4.74, 21.41], [-4.76, 5.72, 21.44], [0.0, 5.72, 21.23], [-3.88, 2.73, 19.46], [-3.06, 4.72, 19.33], [-1.16, 3.92, 19.42], [2.79, 6.71, 29.21], [0.88, 7.66, 29.51], [-5.65, 3.78, 29.17], [1.89, 4.78, 27.46], [2.87, 6.67, 27.22], [-2.88, 9.54, 27.34], [-0.0, 5.72, 25.43], [1.9, 4.77, 25.34], [2.87, 6.68, 25.15], [0.95, 7.63, 23.53], [0.0, 5.72, 23.35], [-0.0, 0.95, 23.25], [2.89, 6.71, 21.4], [0.93, 7.64, 21.48], [-5.72, 3.82, 21.23], [1.97, 4.77, 19.39], [3.06, 6.73, 19.32], [-2.85, 9.43, 19.34], [0.89, 2.89, 29.21], [-1.03, 3.84, 29.51], [-3.75, 7.59, 29.17], [-0.02, 0.96, 27.46], [0.96, 2.85, 27.22], [-4.79, 5.73, 27.34], [-1.91, 1.91, 25.43], [-0.0, 0.96, 25.34], [0.96, 2.86, 25.15], [-0.95, 3.82, 23.54], [-1.91, 1.91, 23.34], [1.91, 4.77, 23.25], [0.96, 2.9, 21.47], [-0.93, 3.81, 21.48], [-3.82, 7.63, 21.21], [0.06, 1.09, 19.46], [0.88, 3.03, 19.4], [-4.79, 5.83, 19.34]], "largest_force_eV_per_A": 0.044}, "run_times": ["structure search with the learned potential PET-MAD and D3 (132 atoms): 204 s on 16 vCPUs (AMD EPYC).", "r²SCAN+rVV10 relaxation of a slab in our DFT code, 5 runs (60 to 132 atoms): 20 to 527 s each on 16 vCPUs (AMD EPYC, Intel Xeon).", "r²SCAN+rVV10 single point of a slab in our DFT code, 5 runs (60 to 132 atoms): 17 to 284 s each on 16 vCPUs (AMD EPYC, Intel Xeon)."]}